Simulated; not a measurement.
{"formula": "PdPt14Zn", "space_group": "Amm2", "property": "plasma frequency and Fermi velocity", "method": {"name": "r²SCAN", "program": "The DFT code and BoltzTraP2 26.3.1", "known_error": "In our tests on 28 metals, its plasma frequencies missed the measured ones by 13% in the median and were mostly too high, most of all in the magnets Fe and FeSn, at 1.7 and 2.6 times the measured."}, "notes": ["BoltzTraP2 interpolated the bands from 15834 irreducible k-points. The sums over the Fermi surface are at 300 K, without spin–orbit coupling. The plasma frequency is Drude's, unscreened. All electrons are taken to have one mean free path λ, which isn't calculated. Correlations that make electrons heavier are left out."], "structure": {"cell": {"a": 9.245, "b": 5.498, "c": 9.557}, "sites": [["Pd", "2a", 0, 0, 0], ["Pt", "2b", 0.5, 0, 0.1758], ["Pt", "2b", 0.5, 0, 0.6749], ["Pt", "4c", 0.2436, 0, 0.3399], ["Pt", "4c", 0.2489, 0, 0.8386], ["Pt", "4d", 0, 0.2484, 0.7503], ["Pt", "4e", 0.5, 0.2496, 0.4256], ["Pt", "8f", 0.2459, 0.249, 0.5884], ["Zn", "2a", 0, 0, 0.5023]], "relaxed_in": "r²SCAN", "starting_structure": "a calculated one from the Alexandria database"}, "values": {"plasma_frequency_eV": 4.79, "rms_fermi_velocity_1e5_m_per_s": 2.97, "resistivity_times_mean_free_path_1e-16_ohm_m2": 7.38, "lowest_plasma_frequency_eV": 2.9, "highest_plasma_frequency_eV": 5.51, "resistivity_times_mean_free_path_along_best_axis_1e-16_ohm_m2": 5.9, "resistivity_times_mean_free_path_along_worst_axis_1e-16_ohm_m2": 14.7}, "ground_state": {"method": "r²SCAN", "program": "dft", "energy_above_hull_meV_per_atom": 37, "magnetic_order": "none"}, "notes_on_the_results": {"notes": ["The plasma frequency is 5.51 eV along c, 5.50 along b and 2.90 along a, with a root mean square of 4.79. On their own k-mesh, these sums have 1.51 states per eV and atom at the Fermi level.", "The resistivity times λ is 5.90 × 10⁻¹⁶ Ω m² along c, 5.91 along b and 14.7 along a, with a harmonic mean of 7.38."]}, "run_times": {"this_property": ["r²SCAN single point with band energies, 56 runs (16 atoms, 180 k-points): from 15 s (bands at 65 k-points) to 4.8 min (bands at 586 k-points) on 16 vCPUs, summing to 2.0 h.", "BoltzTraP2, band interpolation and Boltzmann transport, 5 runs (16 atoms): from 7 s (22 bands, 65 irreducible k-points) to 57 s (23 bands, 2,778 irreducible k-points) on 4 vCPUs (AMD EPYC), summing to 95 s.", "BoltzTraP2, band interpolation and Boltzmann transport, 2 runs (16 atoms, 23 bands): 3.6 min (7,515 irreducible k-points) and 16 min (15,834 irreducible k-points) on 32 vCPUs (AMD EPYC).", "Together these used 42 vCPU-hours."]}}